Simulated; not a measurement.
{"property": "capture of carriers at a defect's level", "host": "monoclinic ZrO₂", "formula": "ZrO2", "space_group": "P2_1/c", "defect": "Si on a site of Zr", "symbol": "Si_Zr", "level": "(0/-1)", "method": "Every value is calculated by DFT, and not measured, in our plane-wave PAW DFT code. Each is under its method's name: the screened hybrid HSE06; DD-r²SCAN, which is r²SCAN with a share of 1/ε∞ = 0.206 of unscreened exact exchange; the middle-range hybrid HISS; or plain r²SCAN, whose gap is too narrow. The cell has 144 sites, on r²SCAN's lattice, with one mean-value k-point and smooth cutoffs centred on 510 eV (HSE06 and HISS) and 540 eV (DD-r²SCAN and r²SCAN). Each charge's start came from a search of many sites, shapes and spins in r²SCAN and HSE06, on an earlier build. HSE06 relaxed those starts. To find two states that a downhill path joins, one charge's structure is then given the other charge and relaxed. Each method relaxed both states at those spins, and followed each along the line through the minima, with closed shells kept unpolarised. Lower electronic states were searched for at both minima's structures, and not at the other points. The points take a looser SCF tolerance than the default, which moved a test's energy by under 0.2 meV. Where the carrier leaves its orbital on the defect, the difference of the two curves is extended as a straight line. Levels have Kumagai and Oba's correction (Phys. Rev. B 89, 195205), and count from that method's own band edges. The ions beyond the cell are added, as a second vibration that a point charge displaces, to the relaxation energies, Huang–Rhys factors, light, barriers and cross-sections. Cross-sections follow Alkauskas, Yan and Van de Walle (Phys. Rev. B 90, 075202), on each method's anharmonic curves. All take HSE06's electron–phonon coupling with the bands within 26 meV of the edge, uncorrected for the cell's charge, and a point charge's Sommerfeld factor at HSE06's harmonic mean mass. That analysis is by our own code. There is no spin–orbit coupling, dispersion term, vibrational entropy or narrowing of the gap by vibrations.", "lab_check": {"result": "This kind missed most of the marks that were set before it was compared with measurements. Only its levels passed. The figures are HSE06's, mostly for Si, Ge and GaN, and no gate oxide or silicon nitride was checked.", "levels": "Passed in HSE06 and DD-r²SCAN, and missed in the other two. 55 of 57 were found, and missed by 0.13 eV on average (10% of the gap), and by up to 0.67. DD-r²SCAN's missed by 0.13, HISS's by 0.18 and r²SCAN's by 0.28. Differences within a host missed by 0.14 eV, which is 90% of their mean size, though those over 0.2 eV had the right sign in 93% of pairs. The only three in oxides (Ga₂O₃ and ZnO) were all about 0.4 eV too shallow (34 to 71% of their depth). HSE06's gaps of GaN and AlN are 8% too narrow, and the other hybrids' 5 to 16% too wide. Oxides' gaps may be further off.", "relaxation_energies": "Missed. 20 were too large by 0.17 eV on average (53% of the measured mean), as an offset and not a factor, and the other hybrids' were larger still. In GaN about 0.07 eV of that comes from how the measured ones are defined. Changes within a host were good to 28%, and those over 0.1 eV had the right sign in 96% of pairs. Ten phonon energies were 37% too low, largely as they leave out the ions beyond the cell.", "light": "Missed. All 16 energies were too low, by 0.45 eV on average (17%; DD-r²SCAN's missed by 12% and HISS's by 11%) and by up to 1.3 in ZnO, though changes over 0.2 eV within a host all had the right sign. Ten widths in GaN were within 11% on average, but their order was unreliable.", "cross_sections": "Missed badly. 30 of 44 got a value. The 16 that release under three times their relaxation energy were off by a median factor of 10, and by up to 10⁵. The other 14 were off by a median factor of about 6,000, and by up to 10¹⁰ or more, nearly all too low, as were all 7 at attractive centres.", "barriers": "Missed. The cross-sections' own had a value for only 11, which missed by 0.02 eV on average, or as much as their size. Of the 16 classical barriers on the curves, 8 were under 0.1 eV, and the rest were 0.12 to 2.3 eV. So a high barrier or a small cross-section here doesn't show that the real capture is slow."}, "known_error": "A random sample, of 69 levels of 25 defects, was repeated in HSE06 in a cell about twice as large, at one k-point. In gaps over 2 eV the levels moved by 0.3% of the gap on average, the relaxation energies by 1.5% of their mean and the barriers by 5% of theirs. In narrower gaps those were 1.3%, 7% and 27%, the last mostly in a few cases. Cross-sections typically moved under twofold, but at worst by over 10⁵ (in Ge). By the later, fuller set of those repeats, about one in nine distances between the minima, and one in seven Huang–Rhys factors, moved by 10% or more. Searching 26 crossings in all coordinates changed their barriers by about 20% of their mean, and lowered 5 by over 0.1 eV. In a small cell, VASP's HSE06 repeated 172 sums of the two relaxation energies to 0.3% of their mean in the wider gaps, and to 0.5% in the narrower. In one more it ended in another electronic state, and was 55% higher. A barrier that rests on an extended curve is rough. Searching 61 defects again, with three times the random moves, found a lower state at 7 of their 183 stable charges (4%).", "definitions": "Q is the mass-weighted distance along the straight line from the higher charge's minimum (x = 0) to the lower's (x = 1). A charge's relaxation energy is its energy at the other's structure above its own minimum. Its phonon energy is from the cell's curvature along Q about that minimum, and its Huang–Rhys factor counts the phonons in its relaxation. A barrier on the curves is the least classical energy at which the two states meet, with the carrier at its band's edge. Tunnelling or a crossing off the line can make a real activation energy far lower, and a repulsive centre's field adds to it. Marcus's is (released − λ)²/4λ, for the mean relaxation energy λ, where the two are within twofold. A capture is inverted if it releases more than the final charge's relaxation energy. Light's energies are vertical ones, between the level and that band's edge. They're given where they lie in the gap and both charges keep the carrier on the defect, and don't show that it glows. A width is at half height, for a Gaussian. It takes one vibration along the line for all those in the cell, and so is narrower than they would give wherever soft and stiff ones both take part. A cross-section is for direct capture by many phonons alone, into one final structure, and is the coefficient over √(3kT/m), with the density-of-states mass. It leaves out capture through excited or hydrogen-like states, other vibrations, Auger capture and light, so a real one can be far larger. The carrier is taken to be in its band, though many oxides trap holes by themselves. A host's atom between the sites, with an empty site beside it, has sometimes just swung aside by about 1 Å, with its bonds whole. A small v is a vacancy.", "notes_with_values_in_HSE06_unless_they_name_another_method": ["In this host HSE06 traps a hole with no defect, about 0.18 eV from its band's edge. So a defect binds one only by as much as its level is deeper than that.", "Some of these results are doubtful; see the notes after them."], "band_gap_eV": {"HSE06": 5.29, "DD-r²SCAN": 6.01, "HISS": 6.14, "r²SCAN": 4.15}, "level_above_valence_band_eV": {"HSE06": 5.16, "DD-r²SCAN": 5.59, "HISS": 5.93}, "distance_between_the_minima_u½Å": {"HSE06": 1.82, "DD-r²SCAN": 1.91, "HISS": 1.92}, "longest_move_of_an_atom_Å": {"HSE06": 0.22, "DD-r²SCAN": 0.23, "HISS": 0.23}, "part_of_each_relaxation_energy_from_ions_beyond_the_cell_eV": 0.27, "states": [{"charge": 0, "net_spin_μB": 0, "structure_in_HSE06": "One Si lies 0.78 Å from a 7-fold site of Zr, with 4 O at 1.63 to 1.70 Å.", "relaxation_energy_eV": {"HSE06": 0.88, "DD-r²SCAN": 0.95, "HISS": 0.99}, "phonon_energy_meV": {"HSE06": 38, "DD-r²SCAN": 38, "HISS": 39}, "Huang_Rhys_factor": {"HSE06": 19.0, "DD-r²SCAN": 21.0, "HISS": 21.0}}, {"charge": -1, "net_spin_μB": 1, "structure_in_HSE06": "One Si lies 0.79 Å from a 7-fold site of Zr, with 4 O at 1.63 to 1.70 Å.", "relaxation_is_a_rough_one_from_an_extended_curve_in": "HSE06, DD-r²SCAN and HISS", "relaxation_energy_eV": {"HSE06": 0.68, "DD-r²SCAN": 0.76, "HISS": 0.81}, "phonon_energy_meV": {"HSE06": 36, "DD-r²SCAN": 37, "HISS": 38}, "Huang_Rhys_factor": {"HSE06": 14.0, "DD-r²SCAN": 16.0, "HISS": 17.0}}], "electron_capture": {"reaction": "Si_Zr(0) + e⁻ → Si_Zr(-1)", "centre": "neutral", "energy_released_eV": {"HSE06": 0.13, "DD-r²SCAN": 0.42, "HISS": 0.2}, "barrier_rests_on_an_extended_curve_in": "HSE06, DD-r²SCAN and HISS", "barrier_on_the_curves_eV": {"DD-r²SCAN": 0.04}, "Marcus's_barrier_eV": {"HSE06": 0.13, "DD-r²SCAN": 0.06, "HISS": 0.13}, "absorbed_light_that_frees_the_carrier_eV": {"HSE06": 1.01, "DD-r²SCAN": 1.37, "HISS": 1.2}, "doubts_on_the_cross_section": "A value over 1.4e-14 cm² passes what s-wave scattering allows at 300 K, so it only shows that the capture is very fast.", "direct_multiphonon_cross_section_at_300_K_cm²": {"HSE06": 1.6e-15, "DD-r²SCAN": 3.2e-14, "HISS": 1.5e-15}, "its_range_among_the_hybrids_in_decades": 1.3, "in_HSE06": {"coupling_eV_per_u½Å": 0.094, "coupling_taken_at": "Si_Zr(-1)", "Sommerfeld_factor_at_300_K": 1.0, "coefficient_at_300_K_cm³_per_s": 1.1e-08, "cross_section_cm²": {"150 K": 5.8e-16, "450 K": 3e-15}, "its_activation_energy_near_300_K_eV": 0.04}}, "hole_capture": {"reaction": "Si_Zr(-1) + h⁺ → Si_Zr(0)", "centre": "attractive", "energy_released_eV": {"HSE06": 5.16, "DD-r²SCAN": 5.59, "HISS": 5.93}, "barrier_on_the_curves_eV": {"HSE06": "over 2.5", "DD-r²SCAN": "over 2.5", "HISS": "over 2.5"}, "Marcus's_barrier_eV": {"HSE06": "over 2.5", "DD-r²SCAN": "over 2.5", "HISS": "over 2.5"}, "emitted_light_eV": {"HSE06": 4.28, "DD-r²SCAN": 4.64, "HISS": 4.94}, "its_width_at_0_K_eV": {"HSE06": 0.53, "DD-r²SCAN": 0.55, "HISS": 0.56}, "doubts_on_the_cross_section": "In HSE06 the capture releases over three times its relaxation energy, where one vibration gives far too little, and other routes usually take over. An attractive centre often captures much faster through its hydrogen-like states.", "direct_multiphonon_cross_section_at_300_K_cm²": {"HSE06": "under 1e-24", "DD-r²SCAN": "under 1e-24", "HISS": "under 1e-24"}, "in_HSE06": {"coupling_eV_per_u½Å": 0.0084, "coupling_taken_at": "Si_Zr(-1)", "Sommerfeld_factor_at_300_K": 13.0}}, "agreement_between_methods": {"the_level_lies": {"in the gap's upper half": "HSE06, DD-r²SCAN and HISS"}, "the_lower_barrier_on_the_curves_is": {"the electron's": "HSE06, DD-r²SCAN and HISS"}, "the_electron's_capture_is": {"not inverted": "HSE06, DD-r²SCAN and HISS"}, "the_hole's_capture_is": {"inverted": "HSE06, DD-r²SCAN and HISS"}, "range_of_λ_among_the_hybrids_as_percent_of_its_mean": 15}, "atoms_in_HSE06": {"orbital_that_takes_the_carrier": "By Löwdin's projections at x = 0.5 and one k-point, which can make like atoms differ, it has 20% on Zr1 (mostly d), 19% on Zr2 (mostly d) and 11% on Zr4 (mostly d), and 21% on the half of the atoms that is furthest from the defect.", "bonds_and_near_distances_that_change_most_Å_from_0_to_-1": ["O5–Zr3 2.363 → 2.155", "Zr1–Zr2 3.65 → 3.52", "Zr1–O6 2.042 → 2.102", "O7–Zr2 2.137 → 2.196", "Zr1–O4 2.424 → 2.367", "O5–Zr2 2.256 → 2.310", "O8–Zr4 2.178 → 2.225"], "columns": "atom | place at x = 0, in Å from the defect's middle | move to x = 1, in Å | moments at x = 0 and 1, in μB | Bader charges likewise", "nearest_atoms": ["Si1 | 0.00 0.00 0.00 | -0.02 0.00 0.00 | 0.00 0.02 | 3.27 3.26", "O1 | -0.63 -1.04 1.09 | -0.01 -0.01 0.00 | 0.00 0.00 | -1.55 -1.55", "O2 | -0.97 1.34 0.06 | -0.02 0.00 0.01 | 0.00 0.00 | -1.54 -1.54", "O3 | -0.51 -0.47 -1.51 | -0.01 0.00 0.00 | 0.00 0.00 | -1.52 -1.52", "O4 | 1.59 -0.50 -0.34 | -0.02 0.01 0.00 | 0.00 0.02 | -1.55 -1.58", "Zr1 | 0.91 -1.81 -2.27 | 0.06 0.01 0.04 | 0.00 0.24 | 2.73 2.57", "Zr2 | 2.67 -2.12 0.92 | -0.03 0.01 -0.06 | 0.00 0.21 | 2.74 2.60", "O5 | 1.64 -3.15 -0.81 | -0.18 -0.13 0.06 | 0.00 0.05 | -1.40 -1.45", "O6 | -0.75 -2.95 -2.61 | 0.01 -0.02 0.01 | 0.00 0.01 | -1.33 -1.34", "Zr3 | 0.49 -4.80 0.43 | 0.01 0.00 0.01 | 0.00 0.03 | 2.73 2.72", "O7 | 3.53 -2.90 2.71 | 0.00 -0.01 -0.01 | 0.00 0.00 | -1.33 -1.33", "Zr4 | 3.18 -4.34 -1.77 | -0.03 0.06 0.02 | 0.00 0.14 | 2.73 2.65", "O8 | 2.49 -5.84 -3.19 | -0.01 0.01 0.00 | 0.00 0.00 | -1.40 -1.40"]}, "curves_in_HSE06": {"columns": "x | Q in u½Å | the cell's energy in eV above its own minimum, of Si_Zr(0) | of Si_Zr(-1). Brackets mark a point that the curve leaves out, as one charge's electrons are changing their state there or before it, and a dash one that wasn't obtained.", "points": ["-2.23 | -4.04 | 2.602 | (2.714)", "-1.62 | -2.95 | 1.396 | (1.547)", "-1.05 | -1.90 | 0.592 | (0.774)", "-0.49 | -0.89 | 0.133 | (0.339)", "0.00 | 0.00 | 0.000 | (0.200)", "0.25 | 0.45 | 0.036 | (0.167)", "0.50 | 0.91 | 0.146 | 0.098", "0.75 | 1.36 | 0.335 | 0.028", "1.00 | 1.82 | 0.606 | 0.000", "1.57 | 2.85 | 1.556 | 0.194", "1.98 | 3.59 | 2.565 | 0.626", "2.42 | 4.39 | 3.985 | 1.423", "2.86 | 5.19 | 5.802 | 2.626"]}, "host_crystal": {"primitive_cell_Å": ["5.1534 0.0000 -0.0098", "0.0000 5.2249 0.0000", "-0.8617 0.0000 5.2606"], "supercell_matrix": [[-1, -2, -1], [1, -2, 1], [-2, 1, 1]], "nearest_image_Å": 12.5, "means_over_directions_in_r²SCAN": {"optical_permittivity": 4.86, "static_permittivity": 20.1, "mean_longitudinal_optical_phonon_meV": 87}, "masses_of_one_band_and_valley_in_HSE06": {"electron": {"density_of_states": 3.1, "harmonic_mean": 1.4}, "hole": {"density_of_states": 3.3, "harmonic_mean": 2.6}}}, "notes_on_the_results": {"notes_with_values_in_HSE06_unless_they_name_another_method": ["This Si_Zr(-1) lies 0.37 eV above the lowest that was found at that charge, and so is metastable. The level between the two charges' lowest states is at 4.78 eV from the valence band's edge.", "In r²SCAN a carrier spread over the cell on relaxing, so there are no values."]}, "run_times": ["HSE06 relaxation and search for lower electronic states in our DFT code, 4 runs (144 atoms): 20 to 29 s each on one H200.", "HSE06 in our DFT code: both charges' relaxations, the points of both curves, and the searches for lower electronic states (144 atoms): 169 s on one H200.", "HSE06 relaxation of the perfect supercell, and band edges in the primitive cell, in our DFT code (144 atoms): 16 s on one H200.", "HSE06 electron–phonon couplings with the band edges in our DFT code (144 atoms): 87 s on one H200.", "DD-r²SCAN in our DFT code: both charges' relaxations, the points of both curves, and the searches for lower electronic states (144 atoms): 209 s on one H200.", "DD-r²SCAN relaxation of the perfect supercell, and band edges in the primitive cell, in our DFT code (144 atoms): 24 s on one H200.", "HISS in our DFT code: both charges' relaxations, the points of both curves, and the searches for lower electronic states (144 atoms): 196 s on one H200.", "HISS relaxation of the perfect supercell, and band edges in the primitive cell, in our DFT code (144 atoms): 33 s on one H200.", "r²SCAN in our DFT code: both charges' relaxations, the points of both curves, and the searches for lower electronic states (144 atoms): 469 s on 32 vCPUs (AMD EPYC).", "r²SCAN relaxation of the perfect supercell, and band edges in the primitive cell, in our DFT code (144 atoms): 12 s on 32 vCPUs (AMD EPYC)."]}